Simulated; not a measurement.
{"material": "amorphous Si₅₂Al₄₈ oxynitride with 18% N", "family": "silicate glasses and oxynitrides", "design": {"base": "Si", "second": "Al", "second_percent": 48, "third": null, "third_percent": 0, "fourth": null, "fourth_percent": 0, "nitrogen": 18}, "nominal_atomic_percent": {"Al": 18.36, "N": 11.12, "O": 50.64, "Si": 19.89}, "method": "One cell of this glass, which learned potentials quenched from the melt and DFT then relaxed. One cell's values scatter about the glass's. Springs kept the hot anions from pairing. So fast a quench leaves more disorder than a real glass has, and the composition may really crystallise or unmix. VASP then calculated the cells in r²SCAN+rVV10 at one k-point, without spin. A cell counts as relaxed if no force is over 0.15 eV/Å. A learned potential proposes how the ions follow a strain or a field, and directions in which it slides are pinned. That can leave one cell's modulus a fifth too high. The moduli are Voigt's averages, an upper bound. Neighbours are counted within 1.32 times the cation's usual distance to its three nearest anions, and their means are over the cations. The mean bond length averages each kind of bond's median. The formation energy is from the elements' crystals and molecules, whose runs had their own cutoff and k-meshes, with no correction. The electrons' responses are plain r²SCAN's. The spectrum is of independent electrons on a finer mesh, with the empty bands raised by HSE06's shift. Tauc's line is fitted where α is 30,000 to 200,000 per cm, and no gap is given where it ends well below the cells' lowest transitions. The index is at 633 nm, from ε∞ in a finite field, with that spectrum's dispersion.", "check_against_measurements": {"summary": "Against measurements on dense films and bulk glasses of oxides and oxynitrides, this method's mean error, and its root-mean-square error in a change, were: density 1% low and 5% (45 cases); Young's modulus 18% low and 21% (29 cases); index 1% high and 3% (34 cases); dielectric constant κ 3% low and 37% (76 cases); Tauc gap 13% low and 23% (31 cases, and 1 with no value). Over amorphous materials of all sorts, they were 1% high and 2% for 50 bond lengths, and 1% high and 13% for 53 coordination numbers. No formation energy or thermal conductivity was compared.", "properties": {"density": {"bar": "met", "least_change_taken_as_resolved": "12%"}, "Young's modulus": {"bar": "missed, with an error in a change of 21% (23% among films), against a bar of 11% and 64% for predicting no change", "least_change_taken_as_resolved": "26%"}, "refractive index": {"bar": "missed, with an error in a change of 4.1% among films, against a bar of 3.5% and 19% for predicting no change", "least_change_taken_as_resolved": "7%"}, "dielectric constant κ": {"bar": "missed, with an error in a change of 37% (45% among films), against a bar of 15% and 90% for predicting no change", "least_change_taken_as_resolved": "57%"}, "Tauc gap": {"bar": "missed, with an error in a change of 23%, against a bar of 9% and 39% for predicting no change", "least_change_taken_as_resolved": "26%"}, "mean bond length": {"bar": "missed, with an error in a change of 2.7% among films, against a bar of 2% and 22% for predicting no change", "least_change_taken_as_resolved": "4%"}, "mean coordination number": {"bar": "missed, with an error in a change of 13% (15% among films), against a bar of 10% and 69% for predicting no change", "least_change_taken_as_resolved": "17%"}}}, "atoms_in_the_cell": {"Al": 17, "N": 11, "O": 49, "Si": 20}, "density_g_per_cm3": 2.89, "youngs_modulus_gpa": 142.911, "mean_coordination": 4.297, "mean_bond_length_angstrom": 1.735, "formation_energy_ev_per_atom": -2.659, "static_dielectric_constant": 6.909, "refractive_index": 1.684, "tauc_gap_ev": 5.591, "bulk_modulus_gpa": 106.456, "shear_modulus_gpa": 55.988, "electronic_dielectric_constant": 2.789, "hse06_gap_between_levels_at_gamma_ev": 4.419, "failures": [], "structure_from_the_learned_potential": {"cubic_cell_side_angstrom": 10.41, "positions_angstrom": {"Al": [[3.613, 2.464, 4.827], [3.373, 5.905, 7.792], [6.151, 9.417, 5.932], [9.721, 4.365, 1.277], [8.196, 3.296, 9.875], [3.673, 2.443, 8.234], [6.658, 7.301, 7.578], [9.15, 1.383, 2.06], [9.248, 7.961, 8.719], [8.929, 6.047, 6.882], [4.92, 9.882, 8.819], [0.58, 1.39, 4.666], [7.773, 5.147, 2.835], [7.781, 8.2, 3.378], [6.711, 3.388, 5.261], [9.051, 0.561, 9.66], [10.119, 10.274, 7.326]], "N": [[7.078, 0.747, 6.264], [9.843, 0.373, 5.63], [5.698, 9.573, 0.046], [2.684, 5.158, 6.141], [10.267, 3.814, 9.897], [0.294, 1.15, 2.888], [4.226, 6.565, 4.019], [2.588, 1.122, 4.157], [0.746, 3.217, 5.024], [1.519, 7.837, 1.696], [6.851, 4.481, 9.593]], "O": [[3.281, 3.952, 3.827], [8.583, 2.909, 1.182], [10.38, 1.252, 0.239], [1.641, 5.907, 3.679], [8.437, 3.332, 5.264], [4.705, 9.993, 5.136], [3.011, 7.562, 7.379], [2.283, 2.295, 9.285], [2.252, 2.641, 1.782], [5.861, 4.886, 5.296], [7.32, 5.477, 7.277], [5.343, 2.34, 4.365], [2.113, 5.547, 9.044], [8.19, 0.269, 0.871], [6.009, 1.202, 1.96], [6.892, 3.702, 3.139], [5.169, 1.251, 8.287], [9.433, 4.488, 3.125], [8.121, 1.134, 3.547], [7.56, 7.179, 9.334], [2.621, 8.93, 3.804], [4.435, 4.01, 8.279], [7.761, 1.792, 8.965], [2.309, 9.898, 6.251], [8.462, 7.714, 7.077], [2.843, 5.197, 1.478], [5.209, 6.193, 8.074], [10.369, 1.364, 8.286], [6.45, 3.173, 7.111], [4.031, 8.213, 1.667], [8.839, 9.729, 8.513], [5.896, 6.682, 0.781], [2.575, 0.014, 1.625], [9.959, 6.12, 8.372], [6.092, 7.533, 5.793], [3.203, 9.798, 8.702], [4.762, 3.342, 1.8], [2.96, 2.561, 6.513], [8.183, 5.542, 1.141], [7.064, 6.558, 3.636], [9.26, 7.916, 2.567], [0.274, 5.896, 1.361], [9.746, 5.558, 5.472], [6.603, 8.916, 2.179], [0.745, 3.891, 7.572], [9.819, 8.129, 10.372], [7.61, 9.303, 4.709], [5.934, 9.01, 7.696], [0.708, 8.915, 7.907]], "Si": [[2.688, 8.912, 2.196], [1.89, 1.206, 2.5], [0.651, 4.978, 8.796], [8.277, 0.436, 5.026], [9.743, 4.121, 4.754], [10.272, 7.633, 1.362], [6.698, 1.626, 7.622], [1.748, 6.21, 2.104], [2.326, 8.955, 7.621], [0.691, 2.205, 9.497], [5.673, 6.375, 4.732], [3.281, 3.811, 2.159], [3.14, 10.013, 4.873], [6.638, 10.338, 1.215], [1.713, 3.79, 6.289], [6.004, 4.662, 8.059], [5.814, 2.577, 2.767], [3.012, 5.623, 4.56], [7.108, 5.984, 10.328], [5.479, 8.209, 1.055]]}}, "structure_relaxed_by_dft": {"cubic_cell_side_angstrom": 10.401, "positions_angstrom": {"Al": [[3.618, 2.463, 4.825], [3.388, 5.88, 7.794], [6.14, 9.412, 5.927], [9.72, 4.353, 1.28], [8.18, 3.292, 9.869], [3.67, 2.45, 8.22], [6.661, 7.304, 7.575], [9.125, 1.388, 2.062], [9.259, 7.964, 8.705], [8.928, 6.054, 6.871], [4.905, 9.878, 8.815], [0.58, 1.387, 4.663], [7.772, 5.148, 2.835], [7.779, 8.188, 3.382], [6.705, 3.399, 5.253], [9.045, 0.555, 9.659], [10.1, 10.262, 7.314]], "N": [[7.068, 0.739, 6.265], [9.834, 0.358, 5.612], [5.691, 9.562, 0.047], [2.689, 5.155, 6.135], [10.259, 3.809, 9.887], [0.284, 1.17, 2.88], [4.224, 6.57, 4.001], [2.577, 1.123, 4.151], [0.747, 3.212, 5.023], [1.524, 7.829, 1.674], [6.842, 4.476, 9.581]], "O": [[3.296, 3.952, 3.822], [8.567, 2.906, 1.182], [10.374, 1.254, 0.238], [1.644, 5.892, 3.664], [8.431, 3.33, 5.274], [4.69, 9.99, 5.135], [3.002, 7.537, 7.383], [2.287, 2.29, 9.275], [2.252, 2.656, 1.783], [5.836, 4.886, 5.311], [7.326, 5.478, 7.262], [5.349, 2.33, 4.372], [2.121, 5.534, 9.048], [8.189, 0.26, 0.876], [6.002, 1.185, 1.964], [6.885, 3.71, 3.159], [5.156, 1.258, 8.283], [9.429, 4.481, 3.122], [8.098, 1.144, 3.548], [7.559, 7.178, 9.325], [2.605, 8.925, 3.795], [4.424, 4.024, 8.245], [7.743, 1.784, 8.971], [2.298, 9.881, 6.256], [8.459, 7.719, 7.068], [2.871, 5.204, 1.466], [5.218, 6.199, 8.074], [10.357, 1.363, 8.27], [6.451, 3.171, 7.105], [4.029, 8.205, 1.677], [8.826, 9.723, 8.507], [5.879, 6.667, 0.773], [2.568, 0.024, 1.613], [9.958, 6.122, 8.366], [6.087, 7.532, 5.795], [3.186, 9.774, 8.709], [4.775, 3.328, 1.798], [2.958, 2.558, 6.508], [8.182, 5.537, 1.139], [7.059, 6.55, 3.64], [9.26, 7.897, 2.575], [0.283, 5.88, 1.35], [9.744, 5.562, 5.463], [6.606, 8.892, 2.175], [0.749, 3.894, 7.565], [9.8, 8.126, 10.368], [7.59, 9.301, 4.698], [5.92, 9.008, 7.692], [0.688, 8.889, 7.905]], "Si": [[2.682, 8.912, 2.187], [1.88, 1.214, 2.49], [0.654, 4.976, 8.796], [8.262, 0.438, 5.027], [9.74, 4.119, 4.754], [10.266, 7.617, 1.36], [6.694, 1.624, 7.62], [1.763, 6.207, 2.091], [2.312, 8.93, 7.623], [0.69, 2.205, 9.482], [5.664, 6.375, 4.731], [3.297, 3.816, 2.152], [3.121, 10.004, 4.871], [6.636, 10.317, 1.213], [1.712, 3.794, 6.279], [6.01, 4.665, 8.043], [5.829, 2.565, 2.773], [3.019, 5.622, 4.555], [7.104, 5.978, 10.318], [5.469, 8.197, 1.052]]}}, "run_times": ["melt and quench on the learned potential PET-MAD-S 1.6 (with VASP's single points, to correct its pressure), 6 runs (97 to 102 atoms): 6,521 to 7,979 s each on 4 vCPUs (AMD EPYC).", "r²SCAN+rVV10 relaxation in VASP, 6 runs (97 to 102 atoms): 203 to 637 s each on 16 vCPUs (AMD EPYC, Intel Xeon).", "r²SCAN response to a field in VASP, 4 runs (97 to 102 atoms): 725 to 1,443 s each on 16 vCPUs (AMD EPYC).", "r²SCAN+rVV10 force constants in VASP, 4 runs (97 to 102 atoms): 359 to 682 s each on 16 vCPUs (AMD EPYC).", "r²SCAN+rVV10 elastic constants in VASP, 6 runs (97 to 102 atoms): 647 to 1,624 s each on 16 vCPUs (AMD EPYC).", "HSE06 levels in VASP, 4 runs (97 to 102 atoms): 101 to 143 s each on 16 vCPUs (AMD EPYC).", "r²SCAN optical spectrum in VASP, 4 runs (97 to 102 atoms): 434 to 739 s each on 16 vCPUs (AMD EPYC, Intel Xeon)."]}